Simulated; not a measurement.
{"series": "Co(EtCp)2* → Co(cyclo[C(CHCH3)CHCHCHCH])(EtCp)* + H* (EtCp is ethylcyclopentadienyl, C7H9) on CoAl(110)", "what_changes": "the layer that covers the face", "about": "These values are gathered from the members' own records, and the series may have further members that aren't given here. A pair of members is compared in the methods that have both. The methods disagree on it if two put it in opposite orders, each by more than any stated margin, and it's otherwise too close to tell if one is within that margin. Signs are counted likewise. A percentage is null where the mean size is within the margin. Agreement between methods doesn't show that they're right.", "quantities": [{"quantity": "the top above the free molecule, in eV", "methods_and_checks": ["Plane-wave PAW DFT. rev-vdW-DF2 made the structures and vibrations, from starts that learned potentials proposed, and r²SCAN+rVV10, optB88-vdW and RPBE are single points on those structures. optB88-vdW is close kin to rev-vdW-DF2, so their agreement shows little. RPBE has no dispersion, so it binds large fragments too weakly, to the slab and to each other. A star marks what is adsorbed. Energies are electronic, with no zero-point energy unless they say so. PET-MAD ran with D3 dispersion. A covered cell keeps its whole layer, and no barrier to getting through that is counted. Against 15 barriers of small molecules on Ru, Rh, Ir and NiAl, derived from measurements (three are those of functionals that match molecular beams, one of them RPBE), the mean absolute error was 0.41 eV (46% of the mean size) in rev-vdW-DF2, 0.50 (55%) in r²SCAN+rVV10, 0.35 (39%) in optB88-vdW and 0.16 (18%) in RPBE. On average rev-vdW-DF2 put the 7 from the gas 0.56 eV (77%) too low, the 5 splittings on the surface 0.29 eV (31%) too low and the 3 recombinations 0.28 eV (22%) too high. In rev-vdW-DF2, 29 differences between them of over 0.2 eV (0.87 on average) were 58% off, and 86% had the right sign. So rev-vdW-DF2 missed our pass mark (0.2 eV and 25%, with differences under 50% off and 85% right in sign). RPBE met it. Trends between faces are barely tested. No measured case had a halogen, a precursor or a large ligand, or was on Mo or a silicide. That check is of clean faces. Among spectators only two values were checked, water's binding among O on Ru and CO's barrier to burning among O on Rh (with 0.44 of a layer, against the measured 0.5), and the mean absolute error was 0.18 eV (20% of the mean size) in rev-vdW-DF2, 0.33 (37%) in r²SCAN+rVV10, 0.18 (21%) in optB88-vdW and 0.27 (30%) in RPBE. These are too few for a pass."], "members": [{"member": "none", "rev-vdW-DF2": -1.11, "r²SCAN+rVV10": -1.14, "optB88-vdW": -0.98, "RPBE": 0.89}, {"member": "CH3CH(CH2)CH3*, 3 in the cell, or 1.9 a nm² (CH3CH(CH2)CH3 is isobutyl, C4H9)", "note": "Its own record lists doubts.", "rev-vdW-DF2": -0.78, "r²SCAN+rVV10": -0.72, "optB88-vdW": -0.73, "RPBE": 1.66}], "agreement": {"margin": 0.05, "all methods but RPBE": {"on_each_member's_sign": {"agree": 2, "disagree": 0}, "on_each_pair's_order": {"agree": 1, "disagree": 0}}, "all methods": {"on_each_member's_sign": {"agree": 0, "disagree": 2}, "on_each_pair's_order": {"agree": 1, "disagree": 0}}, "r²SCAN+rVV10 against rev-vdW-DF2": {"on_each_member's_sign": {"agree": 2, "disagree": 0}, "on_each_pair's_order": {"agree": 1, "disagree": 0}, "mean_difference": 0.015, "mean_absolute_difference_as_percent_of_the_mean_size": 4.8, "mean_absolute_difference_in_changes_between_members_as_percent_of_their_mean_size": 27.3}, "optB88-vdW against rev-vdW-DF2": {"on_each_member's_sign": {"agree": 2, "disagree": 0}, "on_each_pair's_order": {"agree": 1, "disagree": 0}, "mean_difference": 0.09, "mean_absolute_difference_as_percent_of_the_mean_size": 9.5, "mean_absolute_difference_in_changes_between_members_as_percent_of_their_mean_size": 24.2}, "RPBE against rev-vdW-DF2": {"on_each_member's_sign": {"agree": 0, "disagree": 2}, "on_each_pair's_order": {"agree": 1, "disagree": 0}, "mean_difference": 2.22, "mean_absolute_difference_as_percent_of_the_mean_size": 234.9, "mean_absolute_difference_in_changes_between_members_as_percent_of_their_mean_size": 133.3}}}]}